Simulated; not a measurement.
{"material": "ZrO2 with Al on 6.25% of the cation sites and compensating vacancies on 1.56% of the O sites, as a (001) film at -1% biaxial strain", "wanted": "its permittivity, stiffness and piezoelectric constants", "series": ["Fluorite oxides with 2 Al on cation sites and 1 anion vacancy, in a cell of 32 formula units, as a (001) film at -1% strain: the host changes", "ZrO2 with 2 Al on cation sites and 1 anion vacancy, in a cell of 32 formula units, as a (001) film: the strain changes", "ZrO2 with 2 X on cation sites and 1 anion vacancy, in a cell of 32 formula units, as a (001) film at -1% strain: the element X changes"], "method": "Plane-wave PAW DFT in our DFT code, at 0 K, in a neutral periodic cell of 32 formula units, Zr30Al2O63, with a smooth cutoff centred at 570 eV (510 in HSE06). Structures were searched with the learned potential PET-MAD, and relaxed on the forces of r²SCAN+rVV10. The cations are in one fixed quasi-random arrangement. Vacancies and guest anions are on the lowest sites that a search of each stress-free phase found. The search for the tetragonal phase leans against forms in which Hf and Zr lose their eighth bond, so such a form can lie lower. The film is a bulk cell with no surfaces, whose plane is held at this strain from the same composition's stress-free polar phase (positive is tensile). It can stretch and shear out of that plane. The other phases are clamped to that plane, each in the lowest of the orientations that fit it best. One that wasn't found may last in an orientation that fits less well. Values in r²SCAN, PBEsol and LDA are each relaxed again in that functional, on its own lattice. Gaps are between the last filled and the first empty level on four k-points that include Γ, after a search for lower electronic states, and HSE06's are on the r²SCAN+rVV10 structures. Optical permittivities and Born charges are by perturbation theory, on k-points that our DFT code refines. The ions' harmonic response, the stiffness and the Berry phases are by finite differences on the k-point (¼, ¼, ¼).", "definitions": "Permittivities are relative and at fixed strain, stiffnesses are at fixed field, and piezoelectric constants are the proper ones. All are those of one domain, with no part from moving walls, hopping defects or a change of phase. Axes 1, 2 and 3 are x, y and z, which lie along or near each cell's a, b and c. In the polar phase a is the long axis, and c points along the polarisation as counted from the fluorite structure. The tetragonal phase has a cell like the fluorite's, and its fourfold axis is that of its largest shift, which is usually a. d33f is along the normal of the film, with the plane across it clamped. A mean is a third of the trace. Stiffnesses are the slopes of the stress in the strained state, and C13 is that of σ3. The effective polar frequency is that at which one vibration with all the Born charges' strength would give the ions' part of the permittivity. The shifts are means along axis 3, for a field or a strain along it, and linearity is tested only there. Coordinations are Hoppe's effective ones.", "known_errors": ["Mean errors of r²SCAN+rVV10 against measurements at room temperature, with marks that were set beforehand: monoclinic and polar fluorites' static permittivity, 17% on 4 values (mark 25%); bulk yttria-stabilised zirconia's static permittivity, 21% on 4 values (mark 20%) and 44% on 1 change with doping, which misses; doped tetragonal and cubic films' static permittivity, 41% on 6 values (mark 25%), which misses; yttria-stabilised zirconia's optical permittivity, 9% on 1 value (mark 10%).", "For HfO2 and its alloys alone, the sizes were off by these amounts: static permittivity −31 to +145% (8 values).", "For ZrO2 and its alloys alone, the sizes were off by these amounts: static permittivity −11 to +27% (6 values); optical permittivity +9% (1 value).", "Laboratories differ by up to about half on these permittivities. Stiffnesses, piezoelectric constants, strained films and uncompensated vacancies weren't checked against measurements.", "Against denser k-meshes, in one or two doped cells, the semilocal permittivities, stiffnesses and e33 moved by 0.2% at most, and the shears' e by under 2%, but the one k-point splits tetragonal HfO2's two equal principal values by up to 6%.", "In 16 polar cells VASP, along our DFT code's patterns of shifts, differed on average by 2.9% in the ions' part of ε33, 3.7% in e33 and 0.6% in C33.", "In 3 doped hafnias, the standard deviation between two or three quasi-random arrangements was 0 to 2% in the monoclinic phase's mean static permittivity, 1 to 5% in the polar one's, 18 to 39% in the tetragonal one's and 7 to 43% in e33.", "In 5 doped zirconias, the standard deviation between two or three quasi-random arrangements was 0 to 1% in the monoclinic phase's mean static permittivity, 1 to 10% in the polar one's, 2 to 7% in the tetragonal one's and 3 to 32% in e33."], "phases": {"polar orthorhombic (Pca2₁)": {"mean_static_permittivity": {"r²SCAN+rVV10": 28.9, "r²SCAN": 29.4, "PBEsol": 29.4, "LDA": 26.8}, "static_permittivity_normal_to_the_film": {"r²SCAN+rVV10": 39.4, "r²SCAN": 39.5, "PBEsol": 37.9, "LDA": 33.2}, "static_permittivity_11_22_33": {"r²SCAN+rVV10": [20.9, 26.4, 39.4], "r²SCAN": [21.0, 27.7, 39.5], "PBEsol": [22.2, 28.1, 37.9], "LDA": [20.8, 26.3, 33.2]}, "mean_optical_permittivity": {"r²SCAN+rVV10": 4.95, "r²SCAN": 4.92, "PBEsol": 5.4, "LDA": 5.38}, "e33_C_per_m2": {"r²SCAN+rVV10": -1.48, "r²SCAN": -0.93, "PBEsol": -1.01, "LDA": -1.05}, "e31_C_per_m2": {"r²SCAN+rVV10": -1.5, "r²SCAN": -1.12, "PBEsol": -0.82, "LDA": -0.28}, "e32_C_per_m2": {"r²SCAN+rVV10": -2.22, "r²SCAN": -2.13, "PBEsol": -1.83, "LDA": -1.53}, "e15_C_per_m2": {"r²SCAN+rVV10": -0.27, "r²SCAN": -0.15, "PBEsol": -0.17, "LDA": -0.01}, "e24_C_per_m2": {"r²SCAN+rVV10": 1.03, "r²SCAN": 1.13, "PBEsol": 1.09, "LDA": 1.1}, "d33f_pm_per_V": {"r²SCAN+rVV10": -5.09, "r²SCAN": -2.77, "PBEsol": -2.96, "LDA": -2.65}, "C11_C22_C33_GPa": {"r²SCAN+rVV10": [348, 389, 401], "r²SCAN": [336, 386, 405], "PBEsol": [345, 378, 391], "LDA": [387, 403, 415]}, "C23_C13_C12_GPa": {"r²SCAN+rVV10": [136, 103, 147], "r²SCAN": [138, 102, 142], "PBEsol": [137, 109, 151], "LDA": [148, 131, 171]}, "C44_C55_C66_GPa": {"r²SCAN+rVV10": [65, 52, 103], "r²SCAN": [67, 52, 96], "PBEsol": [63, 57, 100], "LDA": [70, 70, 111]}, "gap_eV": {"r²SCAN+rVV10": 4.07, "r²SCAN": 4.09, "PBEsol": 3.61, "LDA": 3.61, "HSE06": 5.19}, "lattice_constants_A": {"r²SCAN+rVV10": [5.204, 4.993, 5.099], "r²SCAN": [5.223, 5.004, 5.112], "PBEsol": [5.188, 4.983, 5.088], "LDA": [5.138, 4.95, 5.052]}, "what_explains_them_in_r²SCAN+rVV10": {"angles_deg": [90.4, 90.4, 90.0], "volume_per_cation_site_A3": 33.13, "density_g_per_cm3": 5.95, "by_element": {"Al": {"coordination": 5.0, "bond_A": 1.9, "bader_charge_e": 2.59, "mean_born_charge_e": 3.38, "shift_against_O_pm_per_MV_per_cm": 1.85, "shift_against_O_pm_per_percent_of_strain": -2.36}, "Zr": {"coordination": 6.6, "bond_A": 2.132, "bader_charge_e": 2.69, "mean_born_charge_e": 5.33, "shift_against_O_pm_per_MV_per_cm": 1.43, "shift_against_O_pm_per_percent_of_strain": -0.98}, "O": {"coordination": 3.3, "bond_A": 2.114, "bader_charge_e": -1.36, "mean_born_charge_e": -2.64}}, "mean_stress_in_the_plane_GPa": -4.2, "anions'_mean_polar_shift_A": 0.236, "vacancies'_and_guest_anions'_sites": [{"what": "anion vacancy", "bonded_sites": ["Al", "Zr", "Zr"], "nearest_dopant_A": 2.1}], "effective_polar_frequency_per_cm": 278, "ions'_part_of_the_permittivity_33": {"linear": 34.4, "between fields of ±1 MV/cm": 34.3}, "with_the_ions_clamped": {"e33_C_per_m2": 0.59, "C33_GPa": 447}, "ions'_part_of_e33_C_per_m2": {"linear": -2.07, "between strains of ±0.5%": -2.04}}}, "tetragonal (P4₂/nmc)": {"orientation": "It has its fourfold axis in the film's plane.", "mean_static_permittivity": {"r²SCAN+rVV10": 37.3, "r²SCAN": 41.6, "PBEsol": 40.1, "LDA": 34.5}, "static_permittivity_normal_to_the_film": {"r²SCAN+rVV10": 47.8, "r²SCAN": 54.2, "PBEsol": 51.4, "LDA": 41.8}, "static_permittivity's_principal_values": {"r²SCAN+rVV10": [18.9, 44.7, 48.2], "r²SCAN": [18.9, 51.1, 54.8], "PBEsol": [20.3, 48.6, 51.5], "LDA": [20.7, 40.3, 42.4]}, "mean_optical_permittivity": {"r²SCAN+rVV10": 4.96, "r²SCAN": 4.93, "PBEsol": 5.42, "LDA": 5.42}, "gap_eV": {"r²SCAN+rVV10": 4.32, "r²SCAN": 4.33, "PBEsol": 3.88, "LDA": 3.91, "HSE06": 5.44}, "lattice_constants_A": {"r²SCAN+rVV10": [5.204, 4.993, 5.086], "r²SCAN": [5.223, 5.004, 5.1], "PBEsol": [5.188, 4.983, 5.075], "LDA": [5.138, 4.95, 5.031]}, "share_of_Hf_and_Zr_with_eight_bonds_of_those_that_vacancies_allow": {"r²SCAN+rVV10": 0.88, "r²SCAN": 0.88, "PBEsol": 0.88, "LDA": 0.95}, "what_explains_them_in_r²SCAN+rVV10": {"angles_deg": [89.5, 88.7, 90.0], "volume_per_cation_site_A3": 33.03, "density_g_per_cm3": 5.967, "by_element": {"Al": {"coordination": 4.0, "bond_A": 1.816, "bader_charge_e": 2.59, "mean_born_charge_e": 3.26, "shift_against_O_pm_per_MV_per_cm": 0.97}, "Zr": {"coordination": 6.5, "bond_A": 2.139, "bader_charge_e": 2.69, "mean_born_charge_e": 5.36, "shift_against_O_pm_per_MV_per_cm": 1.73}, "O": {"coordination": 3.1, "bond_A": 2.111, "bader_charge_e": -1.36, "mean_born_charge_e": -2.66}}, "mean_stress_in_the_plane_GPa": -3.1, "anions'_mean_tetragonal_shift_along_a_b_c_A": [0.28, 0.0, 0.06], "vacancies'_and_guest_anions'_sites": [{"what": "anion vacancy", "bonded_sites": ["Al", "Zr", "Zr", "Zr"], "nearest_dopant_A": 2.4}], "effective_polar_frequency_per_cm": 240, "ions'_part_of_the_permittivity_33": {"linear": 42.7, "between fields of ±1 MV/cm": 42.8}}}, "monoclinic (P2₁/c)": {"orientation": "It has its long axis (when stress-free) along the film's normal and its twofold axis in the film's plane.", "mean_static_permittivity": {"r²SCAN+rVV10": 18.9, "r²SCAN": 19.1, "PBEsol": 19.7, "LDA": 18.8}, "static_permittivity_normal_to_the_film": {"r²SCAN+rVV10": 16.2, "r²SCAN": 16.4, "PBEsol": 16.8, "LDA": 16.2}, "static_permittivity's_principal_values": {"r²SCAN+rVV10": [15.8, 19.9, 21.0], "r²SCAN": [16.0, 20.1, 21.3], "PBEsol": [16.5, 20.8, 21.8], "LDA": [15.8, 19.9, 20.8]}, "mean_optical_permittivity": {"r²SCAN+rVV10": 4.79, "r²SCAN": 4.76, "PBEsol": 5.2, "LDA": 5.2}, "gap_eV": {"r²SCAN+rVV10": 4.13, "r²SCAN": 4.13, "PBEsol": 3.57, "LDA": 3.57, "HSE06": 5.21}, "lattice_constants_A": {"r²SCAN+rVV10": [5.204, 4.993, 5.321], "r²SCAN": [5.223, 5.004, 5.348], "PBEsol": [5.188, 4.983, 5.323], "LDA": [5.138, 4.95, 5.272]}, "what_explains_them_in_r²SCAN+rVV10": {"angles_deg": [98.2, 90.5, 90.0], "volume_per_cation_site_A3": 34.21, "density_g_per_cm3": 5.762, "by_element": {"Al": {"coordination": 5.2, "bond_A": 1.918, "bader_charge_e": 2.59, "mean_born_charge_e": 3.36, "shift_against_O_pm_per_MV_per_cm": 0.72}, "Zr": {"coordination": 6.5, "bond_A": 2.125, "bader_charge_e": 2.68, "mean_born_charge_e": 5.25, "shift_against_O_pm_per_MV_per_cm": 0.45}, "O": {"coordination": 3.3, "bond_A": 2.111, "bader_charge_e": -1.36, "mean_born_charge_e": -2.61}}, "mean_stress_in_the_plane_GPa": -4.2, "vacancies'_and_guest_anions'_sites": [{"what": "anion vacancy", "bonded_sites": ["Al", "Zr", "Zr"], "nearest_dopant_A": 2.0}], "effective_polar_frequency_per_cm": 357, "ions'_part_of_the_permittivity_33": {"linear": 11.6, "between fields of ±1 MV/cm": 11.6}}}}, "changes": {"from": "ZrO2 with Al on 6.25% of the cation sites and compensating vacancies on 1.56% of the O sites, as a (001) film at 0% biaxial strain", "the polar phase's static permittivity normal to the film": {"r²SCAN+rVV10": 1.3, "r²SCAN": 1.9, "PBEsol": -2.7, "LDA": -2.7, "methods_agree_on_the_sign": "no"}, "the polar phase's e33, in C/m²": {"r²SCAN+rVV10": -0.14, "r²SCAN": 0.08, "PBEsol": 0.39, "LDA": 0.45, "methods_agree_on_the_sign": "no"}, "the polar phase's d33 with its plane clamped, in pm/V": {"r²SCAN+rVV10": -1.3, "r²SCAN": -0.06, "PBEsol": 1.6, "LDA": 1.5, "methods_agree_on_the_sign": "no"}, "the tetragonal phase's static permittivity normal to the film, with its fourfold axis in the film's plane": {"r²SCAN+rVV10": -4.5, "PBEsol": -5.7, "LDA": -3.9, "methods_agree_on_the_sign": "no", "note": "In at least one method the other case's tetragonal cell is far from its pure phase."}, "the monoclinic phase's static permittivity normal to the film, with its long axis (when stress-free) along the film's normal and its twofold axis in the film's plane": {"r²SCAN+rVV10": -0.1, "r²SCAN": -0.2, "PBEsol": -0.1, "LDA": 0.1, "methods_agree_on_the_sign": "too close to tell"}}, "r²SCAN+rVV10_structure_of_the_polar_phase": {"cell_A": [[10.408, 0.0, 0.0], [0.0, 9.987, 0.0], [-0.076, -0.08, 10.198]], "fractional_positions": {"Al": "0.0013 0.9954 0.9952; 0.7830 0.5060 0.7312", "Zr": "0.9858 0.9940 0.4975; 0.0127 0.7619 0.7527; 0.0125 0.7666 0.2398; 0.9778 0.4908 0.9935; 0.9884 0.4966 0.4981; 0.9991 0.2499 0.7497; 0.0172 0.2550 0.2502; 0.7662 0.9898 0.7575; 0.7550 0.9920 0.2526; 0.7367 0.7461 0.9852; 0.7361 0.7596 0.5001; 0.7675 0.4900 0.2540; 0.7304 0.2688 0.9855; 0.7385 0.2687 0.5149; 0.4921 0.9882 0.0032; 0.4861 0.9925 0.5041; 0.5150 0.7487 0.7488; 0.5172 0.7527 0.2488; 0.4766 0.4874 0.0052; 0.4866 0.4918 0.5066; 0.5084 0.2573 0.7515; 0.5224 0.2584 0.2585; 0.2648 0.9897 0.7556; 0.2682 0.9919 0.2505; 0.2354 0.7581 0.0013; 0.2340 0.7600 0.4998; 0.2573 0.4914 0.7511; 0.2643 0.4892 0.2537; 0.2274 0.2517 0.0007; 0.2361 0.2596 0.5041", "O": "0.8650 0.8518 0.8684; 0.8845 0.8637 0.6199; 0.8623 0.8560 0.3669; 0.8957 0.9101 0.1133; 0.9281 0.5938 0.8170; 0.8174 0.5959 0.5732; 0.9348 0.5942 0.3190; 0.8188 0.5939 0.0809; 0.8432 0.3755 0.8612; 0.8876 0.3715 0.6261; 0.8687 0.3565 0.3755; 0.8806 0.3413 0.1162; 0.9124 0.1065 0.8778; 0.8348 0.1128 0.6078; 0.9245 0.0955 0.3262; 0.6147 0.8844 0.8728; 0.6365 0.8992 0.6241; 0.6154 0.8951 0.3720; 0.6452 0.8774 0.1221; 0.6830 0.6398 0.8136; 0.5643 0.6667 0.5650; 0.6827 0.6560 0.3235; 0.5654 0.6538 0.0677; 0.5936 0.3738 0.8909; 0.6425 0.4052 0.6433; 0.6198 0.3955 0.3840; 0.6324 0.3913 0.1303; 0.6696 0.1481 0.8305; 0.5720 0.1641 0.5766; 0.6849 0.1576 0.3422; 0.6152 0.1305 0.0976; 0.3661 0.8540 0.8768; 0.3842 0.8565 0.6269; 0.3668 0.8560 0.3755; 0.3925 0.8569 0.1246; 0.4280 0.5874 0.8231; 0.3160 0.5916 0.5719; 0.4331 0.5871 0.3220; 0.3106 0.5884 0.0757; 0.3495 0.3560 0.8758; 0.3833 0.3594 0.6276; 0.3701 0.3538 0.3790; 0.3838 0.3484 0.1284; 0.4276 0.0933 0.8339; 0.3230 0.0951 0.5808; 0.4355 0.0918 0.3262; 0.3304 0.0939 0.0757; 0.1091 0.9029 0.8840; 0.1341 0.8977 0.6266; 0.1139 0.8962 0.3746; 0.1460 0.8861 0.1288; 0.1794 0.6629 0.8219; 0.0675 0.6636 0.5726; 0.1798 0.6607 0.3190; 0.0588 0.6629 0.0636; 0.1008 0.3871 0.8721; 0.1323 0.3936 0.6241; 0.1191 0.3941 0.3743; 0.1301 0.3906 0.1226; 0.1707 0.1552 0.8214; 0.0694 0.1589 0.5741; 0.1825 0.1571 0.3275; 0.0693 0.1393 0.0810"}}, "run_times": ["one phase's search with PET-MAD, and its r²SCAN+rVV10 relaxations in our DFT code, 6 runs (95 atoms): 612 to 2,609 s each on 4 vCPUs (AMD EPYC).", "one phase's r²SCAN+rVV10 relaxations in our DFT code as a clamped film, with starts and steps from PET-MAD, 3 runs (95 atoms): 210 to 354 s each on 8 vCPUs (Intel Xeon).", "r²SCAN+rVV10 relaxations and responses to fields and strains, for 3 phases, in our DFT code (95 atoms): 3,912 s on 16 vCPUs (Intel Xeon 6975P-C).", "the phases relaxed again in r²SCAN, in our DFT code, with steps from PET-MAD (95 atoms): 170 s on 8 vCPUs (AMD EPYC).", "r²SCAN relaxations and responses to fields and strains, for 3 phases, in our DFT code (95 atoms): 4,587 s on 16 vCPUs (Intel Xeon Platinum 8259CL).", "the phases relaxed again in PBEsol, in our DFT code, with steps from PET-MAD (95 atoms): 250 s on 8 vCPUs (Intel Xeon).", "PBEsol relaxations and responses to fields and strains, for 3 phases, in our DFT code (95 atoms): 1,538 s on 16 vCPUs (Intel Xeon).", "the phases relaxed again in LDA, in our DFT code, with steps from PET-MAD (95 atoms): 290 s on 8 vCPUs (Intel Xeon).", "LDA relaxations and responses to fields and strains, for 3 phases, in our DFT code (95 atoms): 1,221 s on 16 vCPUs (Intel Xeon 6975P-C).", "HSE06 single points in our DFT code, with a search for lower electronic states (95 atoms): 721 s on 16 vCPUs (Intel Xeon)."]}